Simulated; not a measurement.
{"film": "amorphous In–Ga oxide (In:Ga = 2:1)", "defect": "one added H", "method": "Plane-wave PAW DFT in VASP 6.6.1, with the potentials In_d, Ga_d_GW, Zn, O and H, at 450 eV, in a periodic amorphous cell of about 72 metal atoms, made self-consistent at the one k-point (¼, ¼, ¼). Each run begins with a rough one in PBEsol, which in a charged cell gives a BRMIX warning, as it starts from neutral atoms. Every run is a single point at a structure that r²SCAN relaxed in our DFT code, in a cell that a learned potential had quenched. A defect's structure is a minimum from a search about one site. It needn't be the lowest there, nor its charge the stable one. The cell has one defect for about 100 O, and a uniform background cancels any charge. Its O are matched to the perfect film's by the least movement, which also names any vacant site, and a distance from the defect is from the nearest of that site and its H. r²SCAN and LAK are meta-GGAs, and HSE06 is a screened hybrid. A shift is a core electron's binding energy, as XPS sees it, less its element's mean in the perfect cell. An initial-state shift has no hole, and is that of the depth of r²SCAN's 1s level, for the metals too. A shift with the hole comes from the cost in total energy of taking an electron from one atom's O 1s, In 3d, Ga 2p or Zn 2p shell and out of the cell, while the valence electrons relax, without spin, and the atoms and the other core electrons are held. That cost less the 1s level's depth is set against its mean over eight O, or two atoms of that metal, drawn at random from the perfect cell, and the difference is added to the initial-state shift. A defect's cell is aligned with the perfect one on the levels of the half of the atoms that lie furthest from the defect. The atoms described are any hydroxyl's O, the nearest metal to any H on metal and, where electrons are trapped, the nearby metal or pair of metals whose spheres gain most s electrons in r²SCAN. Beside an H, those must also match the metals that hold the electrons in our DFT code. If that leaves no O or no metal, the most changed one is added, which is that within 4 Å whose 1s level the defect moves most, up or down. In, Ga and Zn count as bonded to O within 2.65, 2.35 and 2.5 Å, and to H within 2.45, 2.2 and 2.25, and H to O within 1.3.", "film's_making": "The film is modelled by 8 cubic, periodic and stoichiometric cells of 180 atoms, with no surface and no hydrogen of their own. A learned potential cooled each from a melt, at 10 K/ps from 1,900 to 700 K, at no pressure. r²SCAN relaxed the cells to zero pressure, though a cube keeps a shear stress of about 1 GPa, and aged them: it put a vacancy (neutral, and +2) or a proton at each O, or a hydride beside each metal atom, relaxed, undid that and relaxed again, and kept any form that was over 0.04 eV lower with no O–O or metal–metal bond. A wider search can still find lower ones. A sputtered or ALD film isn't made so, and its structure may differ.", "known_errors": "An initial-state shift can have the wrong sign beside a defect: in our first 450 or so defects, r²SCAN's hole added 0.4 to 1.0 eV at a hydroxyl, and took 0.3 to 1.0 eV from a metal with trapped electrons, 0.2 ± 0.1 from a hydride's metal and 0.1 ± 0.2 from an O beside a vacancy. Beside a charged defect that was alone, with no free carriers, the shifts would be roughly 0.2 eV higher for each positive charge and lower for each negative one, which can be 100% of them, and that isn't added. The few drawn atoms leave the zero of the shifts with a hole unsure by about 0.04 eV, or 8% of a shift of 0.5 eV. In five defects' cells, a cutoff of 600 eV or four k-points moved r²SCAN's shifts by at most 0.01 eV, or 2% of their mean size. Between gases, such shifts were within about 5% of those of PySCF with all electrons, though each metal had only two or three gases. No larger cell was tried, and no second code has repeated a film.", "lab_check": "Against hydroxyls' measured O 1s shifts in eight crystalline hydroxides and oxyhydroxides, r²SCAN's were 14% (0.16 eV) off on average, mostly too small, which passes our bar of 25%. LAK's and HSE06's were 12% off. In amorphous InGaZnO₄, ZnGa₂O₄ and ZnAl₂O₄, seven separations of O 1s from a metal's line, less the same in that metal's own oxide, were 92% (0.23 eV) off in r²SCAN, which misses that bar, though the sources themselves scatter by 0.1 to 0.3 eV. The shifts of metal–metal bonds in GaSe and InSe had the right sign and were 33% too small, but are too few for a test. No shift at a vacancy or a hydride was checked.", "series": "XPS shifts: added H atoms in amorphous In–Ga oxide (In:Ga = 2:1)", "cell": {"name": "cell 6, site 120", "atoms_with_no_defect": "In48 Ga24 O108", "side_Å": 13.28, "film's_density_g/cm³": 6.44}, "charge": "−1", "hydrogen_is": "H on metal", "atoms_within_4_Å_of_the_defect_or_described_below,_by_their_numbers_in_this_cell,_xyz_in_Å": "H 180: 0.00 0.00 0.00; In 20: -0.37 1.16 -1.39; In 44: 1.72 -0.96 -0.26; O 136: 1.66 -0.04 1.73; O 90: 1.42 -0.02 -2.21; O 175: -2.32 0.30 -1.24; Ga 69: 1.58 1.76 1.20; O 149: 0.40 -2.72 -0.55; O 87: 1.28 2.46 -0.61; O 177: -0.05 2.19 2.04; O 84: -2.33 -2.18 0.79; O 85: 3.34 0.79 -0.19; In 39: -0.76 -2.80 1.91; O 170: -1.60 2.97 -0.84; In 42: -3.56 -0.53 0.43; Ga 66: -0.94 -3.10 -1.82; O 121: -1.56 -1.82 -2.91; O 178: -0.80 1.67 -3.32; In 25: 2.85 1.63 -2.15; O 145: 3.51 -1.92 0.01", "about_this_form": ["This form came from a search for H on metal, which usually isn't the lowest at this charge: in r²SCAN a hydroxyl beside a metal–metal bond is often lower.", "The film doesn't go back once this defect is undone, so its changes include a lasting rearrangement."], "atoms": [{"line": "O 1s of atom 84", "is": "the most changed O within 4 Å", "neighbours_(and_how_many_O_each_metal_has)": "In at 2.02 Å (4 O), In at 2.09 Å (5 O), In at 2.12 Å (4 O)", "from_the_defect_Å": 3.28, "in_the_perfect_film": "In at 2.07 Å (4 O), In at 2.07 Å (5 O), In at 2.07 Å (5 O)", "moved_from_there_Å": 0.1, "initial-state_shift_in_r²SCAN_eV": 0.57, "of_which_the_change_from_the_perfect_film_eV": 0.39, "shift_with_the_hole_eV": {"r²SCAN": 0.52, "LAK": 0.53, "HSE06": 0.58}}, {"line": "In 3d of atom 20", "is": "the nearest metal to an H on metal", "neighbours": "O at 2.04, 2.13, 2.24, 2.27 and 2.30 Å; H at 1.84 Å; nearest metal In at 3.18 Å", "from_the_defect_Å": 1.84, "in_the_perfect_film": "O at 2.06, 2.08, 2.11, 2.16 and 2.22 Å; nearest metal In at 3.16 Å", "moved_from_there_Å": 0.21, "initial-state_shift_in_r²SCAN_eV": -0.06, "of_which_the_change_from_the_perfect_film_eV": -0.09, "shift_with_the_hole_eV": {"r²SCAN": -0.23, "LAK": -0.25, "HSE06": -0.24}}], "other_atoms_within_4_Å": {"columns": "the atom (and its neighbours), its distance from the defect in Å, its initial-state shift in r²SCAN, and the change in that from the perfect film, in eV", "rows": ["In 44 (5 O and 1 H, was 5 O) 1.98 0.28 0.24", "O 136 (In2Ga, was In3) 2.40 -0.27 -0.15", "O 90 (In3Ga, was In3) 2.63 -0.11 -0.24", "O 175 (In3Ga) 2.64 -0.24 -0.20", "Ga 69 (4 O, was 5 O) 2.65 0.09 -0.42", "O 149 (In2Ga) 2.80 0.62 0.25", "O 87 (In3Ga) 2.85 0.22 0.04", "O 177 (In2Ga) 3.00 0.02 -0.33", "O 85 (In3Ga, was In2Ga2) 3.44 -0.08 -0.36", "In 39 (4 O, was 5 O) 3.47 0.60 0.56", "O 170 (In3Ga) 3.48 -0.10 -0.14", "In 42 (5 O) 3.63 0.15 0.11", "Ga 66 (4 O) 3.71 0.18 0.15", "O 121 (InGa2) 3.77 0.02 -0.01", "O 178 (In2Ga) 3.80 -0.31 0.07", "In 25 (6 O, was 5 O) 3.93 -0.19 -0.15", "O 145 (In2Ga) 4.00 -0.27 -0.29"]}, "initial-state_shifts_in_r²SCAN_of_the_cell's_108_O": {"mean_change_from_the_perfect_film_of_the_12_within_4_Å_eV": -0.08, "greatest_eV": {"here": 0.67, "at_the_same_sites_in_the_perfect_film": 0.8}, "number_over_+0.8_eV": {"here": 0, "at_the_same_sites_in_the_perfect_film": 0}}, "rough_addition_to_the_shifts_beside_the_defect_if_it_were_alone,_with_no_background_or_free_carriers,_as_a_point_charge_in_the_film's_calculated_static_permittivity_eV": -0.17, "mean_seconds_for_one_hole_on_16_vCPUs,_with_the_last_two_starting_from_r²SCAN's_orbitals": {"the start in PBEsol": 276, "r²SCAN": 464, "LAK": 622, "HSE06": 2500}, "run_times": ["r²SCAN ground state, with core levels and field gradients, in VASP, 2 runs (180 to 181 atoms): 545 to 1,014 s each on 16 vCPUs (AMD EPYC, Intel Xeon).", "single points with a core hole in r²SCAN, then LAK, then HSE06, in VASP, 2 runs (181 atoms): 3,034 to 4,692 s each on 16 vCPUs (AMD EPYC).", "LAK ground state, with core levels and field gradients, in VASP (181 atoms): 974 s on 16 vCPUs (Intel Xeon).", "HSE06 ground state, with core levels and field gradients, in VASP (181 atoms): 2,652 s on 16 vCPUs (AMD EPYC)."]}